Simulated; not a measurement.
{"formula": "GdPtSbO6", "space_group": "P312", "property": "magnetocrystalline anisotropy and orbital moments", "method": {"name": "r²SCAN with spin–orbit coupling, in the projected form, by second variation, and then self-consistently", "program": "dft", "known_error": "On insulators of Gd and Eu in our tests, the results that passed our checks missed the measured anisotropy by up to 0.4 meV for each such atom. r²SCAN has no unique form for spins that can tilt. On 60 random magnets with small cells, in the DFT code but with older PAW data and coarser k-meshes, the spin–orbit part in its multicollinear form, which we trust less, differed from the projected form's by a median of 21%, and had the other sign for 6."}, "notes": ["These values belong to the calculated collinear order, which may well not be the real one, and another order would have others.", "A half-filled f shell has next to no orbital moment, so its own anisotropy is small. In our tests on gadolinium and on compounds of it and of europium, the results that passed our checks missed the measured anisotropy by up to 0.4 meV for each such atom in insulators, in r²SCAN, and by up to 1.8 in metals, in PBEsol.", "The anisotropy is for 0 K, and includes the dipolar energy. We haven't tested the orbital moments against measurements.", "The remaining notes are on the crystal's structure and ground state.", "The gap in r²SCAN is typically 20 to 30% too narrow, by our tests.", "r²SCAN can choose the wrong magnetic order, or give one to a crystal that really has none."], "caution": "Some of these results are doubtful; see the notes after them.", "values": {"anisotropy_constant_MJ_per_m3": -0.098, "anisotropy_energy_meV_per_magnetic_atom": -0.072, "easy_plane_at_right_angles_to": "c", "direction_is_clear_of_the_known_error": false, "spin_magnetisation_T": 0.69, "orbital_moments_μB": {"spins along c": {"Gd": 0.016}, "spins along [1 −1 0]": {"Gd": 0.018}}}, "structure": {"cell": {"a": 5.243, "c": 4.937}, "sites": [["Gd", "1a", 0, 0, 0], ["Pt", "1d", "1/3", "2/3", 0.5], ["Sb", "1f", "2/3", "1/3", 0.5], ["O", "6l", 0.3595, 0.0027, 0.2804]], "relaxed_in": "r²SCAN", "starting_structure": "a guess, made by putting other elements into another crystal's structure, and relaxing or resizing it with learned potentials"}, "ground_state": {"method": "r²SCAN", "program": "dft", "energy_above_hull_meV_per_atom": 0, "magnetic_order": "ferromagnetic", "kind_of_order_is_decided_in_this_method": false}, "notes_on_the_results": {"notes": ["Spin–orbit coupling is added to the collinear state by second variation, and then self-consistently. In r²SCAN the spin moments within atomic spheres are Gd 6.87 μB. Without spin–orbit coupling, and on a rough k-mesh, the gap is about 2.7 eV. With the coupling, the narrowest in the self-consistent runs is 2.68 eV.", "The spins come out lying in the plane at right angles to c. Along c they cost 0.072 meV per magnetic atom more, so K = −0.098 MJ/m³, to within about 0.002 from the k-points and their smearing. K is less than semilocal functionals can miss by for half-filled f shells, so which direction is easier isn't settled.", "In meV per magnetic atom, the energy along [1 −1 0] less that along c is made of −0.082 from spin–orbit coupling in second variation, +0.010 from making it self-consistent and +0.000 from the dipolar fields between the atoms (without a sample's shape). Half the change in each element's spin–orbit energy is Gd −0.020, Pt −0.040, Sb −0.002, O −0.009. That splits what two elements cause together equally between them, and would add up to the first part if second order were exact.", "Orbital moments are means over a site's atoms, projected on orthogonalised (Löwdin) atomic orbitals, in second variation, and positive where parallel to the atom's spin.", "The anisotropy field 2|K|/M would be 0.356 T, but no field, magnetic hardness or energy product is given as a value, since K's sign isn't settled.", "The dipolar part is summed over the spin density of the run without spin–orbit coupling. It leaves out each atom's field on itself, taking an atom to be all the points that lie nearest to it. With touching spheres as the atoms, it would be −0.001 meV per magnetic atom, in place of +0.000.", "In its projected form, r²SCAN sees the spin density only along the direction that is being tested, so a tilt of the spins away from that direction has no exchange field.", "The finest k-mesh has 768 points, with a smearing of 0.05 eV. The directions are compared by their free energies at that smearing. The PAW data and the cutoff, of 627 eV, are the defaults of the DFT code.", "The remaining notes are on the crystal's structure and ground state.", "The magnetic order is undecided, since the lowest states are too close to rank with confidence.", "The gap depends on the order: in r²SCAN and on the same k-points, another state, with opposed spins and no net moment, has a gap that is 0.06 eV wider."]}, "run_times": {"this_property": ["r²SCAN single point (9 atoms, 96 k-points, spin-polarised): 9 s on 8 vCPUs (Intel Xeon).", "NumPy and SciPy, dipolar sum over the spin density: 3 s on 8 vCPUs (Intel Xeon).", "r²SCAN single point with force-theorem magnetic anisotropy, continued from the converged state (9 atoms, 96 k-points, 768-point k-mesh for the non-self-consistent bands, spin-polarised): 47 s on 8 vCPUs (Intel Xeon).", "r²SCAN+SOC single point, 2 runs (9 atoms, 768 k-points, non-collinear): 76 s to 3.0 min each on 8 vCPUs (Intel Xeon).", "Together these used 42 vCPU-minutes."]}}